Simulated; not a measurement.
{"material": "amorphous P₁O₂.₁₄N₀.₂₄ on GaN", "family": "amorphous insulators on GaN and silicon carbide", "design": {"channel": "GaN", "host": "P", "guest": "P", "share": 0.3, "nitrogen": 0.1}, "what": "band alignment of amorphous P₁O₂.₁₄N₀.₂₄ on GaN(0001)", "method": "The line-up is the mean of 10 stacks in r²SCAN, and the insulator's edges are the median of 4 vibrating cells in dielectric-dependent PBE0. All were quenched with the learned potential PET-MAD. The channel's edges are HSE06's, with spin–orbit coupling. The code is our DFT code, but for the channel's lattice and spin–orbit shift and the permittivity, which are VASP's. The interfaces are abrupt, with no interlayer. A stack has a gap if r²SCAN gives it over 0.3 eV at its one k-point. The others are averaged in, and the barriers are unsound if they are the majority. The optical permittivity is from r²SCAN in VASP.", "check_against_measurements": {"summary": "Barriers for holes were compared with 18 photoemission values from three groups, mostly of simple oxides on GaN. A change of insulator within one group's values was 0.63 eV off, against 1.03 eV for predicting no change, but among the metal oxides alone it was hardly better than predicting no change. Barriers for electrons failed the same check (1.6 eV off, no better than no change), and oxynitrides, the interface's own dipole and the other properties are unchecked.", "properties": {"barrier for holes": {"bar": "missed, with an error in a change of 0.63 eV, where 0.5 was allowed and predicting no change gives 1.03", "least_change_taken_as_resolved": "0.65 eV"}}, "failed": {"barrier for electrons": "an error in a change of 1.63 eV, against a bar of 0.50 and 1.60 for predicting no change"}}, "known_limit": "Against 12 measured cases on GaN and SiC, ten of this method's conduction edges were within about 0.8 eV, as often high as low. MgO's was about 3 eV too low, and that of an oxide of Al and Ti 1.5 eV too high. So a change in the barrier for electrons between insulators was no better than predicting none.", "caveats": ["By our own rule, a cell is partly crystallised if its cations' strongest Bragg peak is over half a perfect crystal's. Glassy ones have 0.15 to 0.4 of it, and some lie between.", "The hybrid's gaps of these glasses can miss those of real films by about 2 eV either way. Silica's is 9.9 eV against a measured 8.9 (Afanas'ev and Stesmans, 2000), and MgO's barriers on GaN are 2.3 eV for holes and 0.1 for electrons, against a measured 1.2 and 2.8 (Supardan and colleagues, 2019)."], "percent_of_stacks_with_a_gap": 0.0, "channel_gap_ev": 3.154, "values": {"electron_barrier_ev": null, "hole_barrier_ev": null, "insulator_gap_ev": 8.677, "density_g_cm3": 1.888, "optical_permittivity": 2.033}, "standard_errors_of_sampling": {"electron_barrier_ev": 0.331, "hole_barrier_ev": 0.221, "insulator_gap_ev": 0.335, "density_g_cm3": 0.047, "optical_permittivity": 0.037}, "partly_crystallised_but_counted_with_the_rest": {"stacks": "0 of 10", "cells_of_the_glass": "0 of 4"}, "definitions": "The barrier for holes is the channel's valence edge less the insulator's, and that for electrons is the insulator's conduction edge less the channel's. By our own rule, the glass's valence edge passes over one filled level for every 20 anions, which in oxides usually puts it 0.2 to 0.7 eV under the highest, and with nitrogen can put it further. Its conduction edge passes over up to as many empty levels that are spread over fewer than ten atoms.", "notes_on_the_results": {"why_null": "Most of this design's stacks have no gap, so charge can cross their interfaces and pin the line-up. The mean barriers are left null, as are those of each stack with no gap."}, "run_times": ["r²SCAN and HSE06 on the channel's crystal in our DFT code (4 atoms): 11 s on 16 vCPUs (Intel Xeon).", "melt, quench and vibrations of the glass with PET-MAD, 6 runs (115 atoms): 1,892 to 2,780 s each on 4 vCPUs (AMD EPYC).", "r²SCAN relaxation of the glass in our DFT code, 4 runs (115 atoms): 360 to 850 s each on 16 vCPUs (AMD EPYC, Intel Xeon).", "levels of the glass in our DFT code, once with HSE06 and twice with dielectric-dependent PBE0, 4 runs (115 atoms): 270 to 405 s each on 16 vCPUs (AMD EPYC).", "r²SCAN relaxation of the glass in our DFT code, with no result, 2 runs: 661 to 1,967 s each on 16 vCPUs (AMD EPYC).", "melt and quench of the insulator on the channel with PET-MAD, 10 runs (295 atoms): 1,335 to 2,876 s each on 16 vCPUs (AMD EPYC, Intel Xeon).", "r²SCAN relaxation of the stack in our DFT code, 10 runs (385 atoms): 845 to 1,955 s each on 16 vCPUs (Intel Xeon)."]}